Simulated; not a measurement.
{"series": "Reduction of M(III) with 1 × sulfate, at a net charge of +1, to M(II), with no proton", "what_changes": "the element M", "about": "These values are gathered from the members' own records, and the series may have further members that aren't given here. A pair of members is compared in the methods that have both. The methods disagree on it if two put it in opposite orders, each by more than any stated margin, and it's otherwise too close to tell if one is within that margin. Signs are counted likewise. A percentage is null where the mean size is within the margin. Agreement between methods doesn't show that they're right.", "quantities": [{"quantity": "standard potential against the hydrogen electrode, in V, with 12 outer waters", "methods_and_checks": ["Single points in def2-TZVPD and SMD water, with any CCSD(T) in a local approximation (DLPNO) and near its basis limit, on B3LYP-D4's structures and vibrations of the lowest forms that a learned potential proposed, at 25 °C. Any CCSD(T) has ωB97M-V's outer waters. All methods share their arrangements, which scatter by about 6 kJ/mol a solute, so small differences between members may be chance. Against 76 potentials that were measured, or follow from measured constants, ωB97M-V's values with 12 outer waters were 0.20 V off on average (34% of their mean size), with a mean error of +0.12. The other methods' average misses were: PBE0-D3(BJ) 0.19, r²SCAN-D4 0.31, CCSD(T) 0.08 (on 12). Between like-charged cases that differ only in the ion or the ligand, the 104 changes were off by 35% of their measured mean size, and 96% of the 83 of 0.2 V or more had the right sign. Within one oxidation state, the 46 changes were off by 14% of their measured mean size, and 100% of the 35 of 0.2 V or more had the right sign. The check of ωB97M-V, whose marks were 0.3 V, 50% and 85%, was passed."], "members": [{"member": "Co", "note": "[Co(SO₄)(H₂O)₅]⁺ + e⁻ ⇌ [Co(SO₄)(H₂O)₅].", "ωB97M-V": 1.72, "PBE0-D3(BJ)": 1.92, "r²SCAN-D4": 0.97}, {"member": "Ru", "note": "[Ru(SO₄)(H₂O)₅]⁺ + e⁻ ⇌ [Ru(SO₄)(H₂O)₅]. Its record lists a doubt.", "ωB97M-V": 0.3, "PBE0-D3(BJ)": 0.1, "r²SCAN-D4": -0.24}], "agreement": {"margin": 0.05, "all methods": {"on_each_member's_sign": {"agree": 1, "disagree": 1}, "on_each_pair's_order": {"agree": 1, "disagree": 0}}, "PBE0-D3(BJ) against ωB97M-V": {"on_each_member's_sign": {"agree": 2, "disagree": 0}, "on_each_pair's_order": {"agree": 1, "disagree": 0}, "mean_difference": 0.0, "mean_absolute_difference_as_percent_of_the_mean_size": 19.8, "mean_absolute_difference_in_changes_between_members_as_percent_of_their_mean_size": 28.2}, "r²SCAN-D4 against ωB97M-V": {"on_each_member's_sign": {"agree": 1, "disagree": 1}, "on_each_pair's_order": {"agree": 1, "disagree": 0}, "mean_difference": -0.645, "mean_absolute_difference_as_percent_of_the_mean_size": 63.9, "mean_absolute_difference_in_changes_between_members_as_percent_of_their_mean_size": 14.8}}}, {"quantity": "standard potential against the hydrogen electrode, in V, with no outer waters", "methods_and_checks": ["Single points in def2-TZVPD and SMD water, with any CCSD(T) in a local approximation (DLPNO) and near its basis limit, on B3LYP-D4's structures and vibrations of the lowest forms that a learned potential proposed, at 25 °C. Each species' form was chosen by ωB97M-V, allowing for outer waters, and so needn't be its lowest without them, or in another method. Against 76 potentials that were measured, or follow from measured constants, ωB97M-V's values with no outer waters were 0.47 V off on average (83% of their mean size), with a mean error of +0.43. The other methods' average misses were: PBE0-D3(BJ) 0.36, r²SCAN-D4 0.27, LC-ωPBE-D3(BJ) 0.44, CCSD(T) 0.29 (on 12). Between like-charged cases that differ only in the ion or the ligand, the 104 changes were off by 29% of their measured mean size, and 99% of the 83 of 0.2 V or more had the right sign. Within one oxidation state, the 46 changes were off by 18% of their measured mean size, and 100% of the 35 of 0.2 V or more had the right sign. The check of ωB97M-V, whose marks were 0.3 V, 50% and 85%, was missed."], "members": [{"member": "Co", "note": "[Co(SO₄)(H₂O)₅]⁺ + e⁻ ⇌ [Co(SO₄)(H₂O)₅].", "ωB97M-V": 2.34, "PBE0-D3(BJ)": 2.3, "r²SCAN-D4": 1.41, "LC-ωPBE-D3(BJ)": 2.17}, {"member": "Ru", "note": "[Ru(SO₄)(H₂O)₅]⁺ + e⁻ ⇌ [Ru(SO₄)(H₂O)₅]. Its record lists a doubt.", "ωB97M-V": 0.61, "PBE0-D3(BJ)": 0.22, "r²SCAN-D4": -0.1, "LC-ωPBE-D3(BJ)": 0.31}], "agreement": {"margin": 0.05, "all methods": {"on_each_member's_sign": {"agree": 1, "disagree": 1}, "on_each_pair's_order": {"agree": 1, "disagree": 0}}, "PBE0-D3(BJ) against ωB97M-V": {"on_each_member's_sign": {"agree": 2, "disagree": 0}, "on_each_pair's_order": {"agree": 1, "disagree": 0}, "mean_difference": -0.215, "mean_absolute_difference_as_percent_of_the_mean_size": 14.6, "mean_absolute_difference_in_changes_between_members_as_percent_of_their_mean_size": 20.2}, "r²SCAN-D4 against ωB97M-V": {"on_each_member's_sign": {"agree": 1, "disagree": 1}, "on_each_pair's_order": {"agree": 1, "disagree": 0}, "mean_difference": -0.82, "mean_absolute_difference_as_percent_of_the_mean_size": 55.6, "mean_absolute_difference_in_changes_between_members_as_percent_of_their_mean_size": 12.7}, "LC-ωPBE-D3(BJ) against ωB97M-V": {"on_each_member's_sign": {"agree": 2, "disagree": 0}, "on_each_pair's_order": {"agree": 1, "disagree": 0}, "mean_difference": -0.235, "mean_absolute_difference_as_percent_of_the_mean_size": 15.9, "mean_absolute_difference_in_changes_between_members_as_percent_of_their_mean_size": 7.5}}}]}